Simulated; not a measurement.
{"formula": "V4SiSe4S4", "space_group": "F-43m", "property": "Bader charges", "method": {"name": "r²SCAN, with Bader's analysis of the density", "program": "our DFT code", "known_error": "In our tests on over 100 crystals, our DFT code's and VASP's mean charges of an element differed by 0.01 e in the median, and by about 0.3 e at most, in perchlorates, where our DFT code's match a calculation with all the electrons."}, "notes": ["A Bader charge is not an oxidation state: in a salt it's usually smaller, and in an alloy it also counts how the atoms share the space.", "Our own script averages the atoms' charges, and gives any maximum of the density on a bond between two like atoms of a non-metal or metalloid to those atoms.", "The remaining notes are on the crystal's structure and ground state.", "r²SCAN can choose the wrong magnetic order, or give one to a crystal that really has none."], "caution": "The crystal's structure or ground state is in some doubt; see the notes after the results.", "structure": {"cell": {"a": 10.074}, "sites": [["V", "16e", 0.3971, 0.3971, 0.3971], ["Si", "4a", 0, 0, 0], ["Se", "16e", 0.1323, 0.1323, 0.1323], ["S", "16e", 0.6234, 0.6234, 0.6234]], "relaxed_in": "r²SCAN", "starting_structure": "a calculated one, made by putting other elements into a structure from the Materials Project or the Crystallography Open Database and relaxing it with the learned potential PET-OMat"}, "values": {"mean_charges_e": {"V": 1.42, "Si": 2.09, "Se": -1.02, "S": -0.93}, "mean_basin_volumes_Å3": {"V": 9.8, "Si": 9.6, "Se": 27.0, "S": 24.7}}, "ground_state": {"method": "r²SCAN", "program": "our DFT code", "energy_above_hull_meV_per_atom": 25, "magnetic_order": "antiferromagnetic", "kind_of_order_is_decided_in_this_method": false}, "notes_on_the_results": {"notes": ["The remaining notes are on the crystal's structure and ground state.", "The magnetic order is undecided, since the states that were compared may fill their orbitals differently.", "In its magnetic order, a distortion strains the crystal by up to 0.9% and shifts atoms by up to 0.02 Å, which is averaged out in the structure that is given.", "Calculated moments can open a gap as narrow as this crystal's in one that is really a metal, as r²SCAN's do in TaSe₂, though a real gap may also be wider."]}, "run_times": {"this_property": ["Our DFT code, r²SCAN single point with Bader charges (26 atoms, 72 k-points, spin-polarised): 65 s on 16 vCPUs (AMD EPYC)."]}}